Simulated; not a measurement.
{"formula": "Ba3SrGa3", "space_group": "P6_3/mmc", "property": "plasma frequency and Fermi velocity", "method": {"name": "r²SCAN", "program": "The DFT code and BoltzTraP2 26.3.1", "known_error": "In our tests on 28 metals, its plasma frequencies missed the measured ones by 13% in the median and were mostly too high, most of all in the magnets Fe and FeSn, at 1.7 and 2.6 times the measured."}, "notes": ["BoltzTraP2 interpolated the bands from 120 irreducible k-points. The sums over the Fermi surface are at 300 K, without spin–orbit coupling. The plasma frequency is Drude's, unscreened. All electrons are taken to have one mean free path λ, which isn't calculated. Correlations that make electrons heavier are left out."], "values": {"plasma_frequency_eV": 2.01, "rms_fermi_velocity_1e5_m_per_s": 3.14, "resistivity_times_mean_free_path_1e-16_ohm_m2": 40.1, "lowest_plasma_frequency_eV": 1.95, "highest_plasma_frequency_eV": 2.13, "resistivity_times_mean_free_path_along_best_axis_1e-16_ohm_m2": 40.1, "resistivity_times_mean_free_path_along_worst_axis_1e-16_ohm_m2": 40.1}, "structure": {"cell": {"a": 5.827, "c": 16.527}, "sites": [["Ba", "2b", 0, 0, 0.25], ["Ba", "4f", "1/3", "2/3", 0.6129], ["Sr", "2a", 0, 0, 0], ["Ga", "2c", "1/3", "2/3", 0.25], ["Ga", "4f", "1/3", "2/3", 0.0992]], "relaxed_in": "r²SCAN", "starting_structure": "a calculated one from the Alexandria database"}, "ground_state": {"method": "r²SCAN", "program": "dft", "energy_above_hull_meV_per_atom": 17, "magnetic_order": "none"}, "notes_on_the_results": {"notes": ["The plasma frequency is 1.95 eV in the ab plane and 2.13 along c, with a root mean square of 2.01. On their own k-mesh, these sums have 0.55 states per eV and atom at the Fermi level."]}, "run_times": {"this_property": ["r²SCAN single point with band energies, 5 runs (14 atoms, 147 k-points): from 9 s (bands at 20 k-points) to 50 s (bands at 320 k-points) on 16 vCPUs (AMD EPYC), summing to 2.3 min.", "BoltzTraP2, band interpolation and Boltzmann transport, 3 runs (14 atoms): from 3 s (8 bands, 20 irreducible k-points) to 4 s (9 bands, 120 irreducible k-points) on 4 vCPUs (AMD EPYC), summing to 10 s.", "Together these used 37 vCPU-minutes."]}}